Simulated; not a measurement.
{"material": "amorphous SiO₂/largely crystalline HfO₂ with an oxide layer of 75% Y and 25% W", "family": "dipole layers between amorphous silica and largely crystalline hafnia", "design": {"dopant": "Y", "codopant": "W", "share": 25}, "added_cations_1e14_per_cm2": {"W": 1.81, "Y": 5.44}, "method": "Learned potentials made this structure. NEP89 quenched the two films, and PET-MAD relaxed them, and then, with every mass set to 25 u, melted the middle of the stack at 5000 K, held it at 3200 K for 4.5 ps, cooled it to 1400 K in 9 ps and then to 100 K, and relaxed it. r²SCAN at 500 eV (PAW, Γ point, dipole correction) then relaxed it for up to 12 steps, towards 0.12 eV/Å. Atoms tagged 0 stayed where the potentials put them, and those tagged 2 moved as one body. The undoped stacks' and crystalline oxides' values were calculated beforehand in the DFT code, with the same PAW files. A threshold shift is the vacuum step of a blank, which is the same stack with a layer of HfO₂, less this stack's.", "check_against_measurements": "This method missed its check: for six elements, differences between mean shifts were 0.32 V off, where 0.25 was allowed and predicting no change gives 0.44. That supports a large change's direction, and not its size. The other quantities are unchecked. No measured shift was compared for W. Measured with Y alone, in other stacks: −0.14 V for 0.1 nm of its oxide, and −0.22 V for 0.7 nm (Zheng et al., IEEE Transactions on Electron Devices, 2022).", "limits": "There is no silicon channel, gate metal or fixed charge, and the layer was put at the interface by hand. The potentials have no explicit long-range electrostatics. PET-MAD's energies favour large dipoles more than r²SCAN's do, so it probably exaggerates differences between layers. The slab's free faces can set its gap. The melt's height is fixed by an assumed volume for each oxide, which the added thickness mostly repeats.", "note": "This is one small glass. Its step scatters from glass to glass by 0.6 to 1.2 V, depending on the layer, so only the mean of many is a prediction. A state's shares are as the DFT code divides it among the atoms, and another division would give other shares.", "zero_of_the_shifts": "The blank only adds HfO₂ to HfO₂, which should shift nothing, yet its vacuum step lies 0.26 ± 0.05 V from that of the stack with no layer, for an unknown cause. So the zero of these shifts is unsure by about that much, and those from the blank were mostly more negative than the measured ones.", "threshold_shift_of_all_cells_V": {"mean": -0.401, "standard_error": 0.072, "cells": 128, "mean_from_the_stack_with_no_layer": -0.137}, "r2SCAN": {"vacuum_step_hafnia_less_silica_eV": -1.075, "slab_gap_eV": 3.753, "highest_filled_state_shares": {"O": 0.94, "Si": 0.0, "Hf": 0.03, "Y": 0.02, "W": 0.0}, "lowest_empty_state_shares": {"O": 0.39, "Si": 0.0, "Hf": 0.07, "Y": 0.03, "W": 0.51}, "threshold_shift_V": 0.068, "largest_force_left_eV_per_angstrom": 0.996, "dopants": {"W": {"effective_coordination_number": 5.06, "oxygen_bond_angstrom": 1.875, "share_of_its_oxygens_on_Si": 0.0, "share_of_its_oxygens_on_Hf": 0.67}, "Y": {"effective_coordination_number": 5.28, "oxygen_bond_angstrom": 2.262, "share_of_its_oxygens_on_Si": 0.19, "share_of_its_oxygens_on_Hf": 0.67}}, "Si_O_Si_bridges": 46, "oxygens_on_one_Si": 4, "O_O_bonds": 0}, "structure_from_the_learned_potentials": {"cell_angstrom": [10.5, 10.5, 30.0], "elements": "O Si O Si O O O O O O Si O Si O O O O Si O Si O O O Si O O Si O O O O Si Si Si O O Si O Si O O O O O O O Si Si Si O Si O Si Si O Si O O O O Si O Si Si O O O O O O Si O O Hf O O Hf Hf Hf Hf O Hf O O Hf O Hf Hf Hf Hf O Hf O O O Hf O O Hf Hf O O O O O O O O O O O Hf Hf O O O O O Hf O Hf Hf O Hf Hf O O O Hf O O O O O O O Hf O O O O O O O Y O O Y Y O Y O O O Y O O O O O Y O O W O O W", "tags": "01110011101001001010010001100110000011100011000111010000011110111111101121121222211212222111122112211222212212121121222121121112222112111112121111111111111111111111111", "positions_angstrom": [[3.092, 1.121, 7.864], [0.193, 8.678, 11.786], [5.27, 5.898, 10.236], [5.716, 9.161, 11.073], [2.183, 6.984, 6.073], [3.866, 6.94, 8.114], [1.813, 2.231, 9.869], [10.246, 7.87, 10.438], [2.442, 0.797, 11.984], [9.058, 6.115, 8.782], [2.642, 9.896, 11.122], [5.565, 9.463, 7.706], [1.804, 0.98, 8.83], [0.203, 5.183, 10.517], [3.583, 2.873, 6.05], [0.832, 9.074, 6.712], [6.555, 2.26, 10.24], [8.568, 6.41, 7.272], [1.932, 10.12, 9.682], [7.041, 9.083, 8.268], [3.903, 4.361, 8.347], [10.14, 7.775, 12.998], [1.005, 6.893, 8.385], [4.42, 4.039, 6.833], [9.868, 6.897, 6.383], [5.875, 7.834, 11.983], [5.698, 1.743, 11.501], [9.535, 0.22, 5.704], [8.294, 2.97, 8.333], [8.885, 1.367, 10.554], [4.146, 9.393, 10.777], [8.001, 0.454, 6.236], [0.483, 0.132, 6.438], [3.167, 1.306, 6.259], [6.786, 10.088, 5.498], [8.024, 4.979, 6.649], [2.68, 5.315, 11.91], [8.466, 3.922, 10.806], [9.857, 4.224, 11.563], [7.524, 7.674, 7.514], [7.779, 2.079, 6.058], [0.487, 0.898, 7.885], [6.794, 9.009, 9.861], [9.615, 5.1, 12.905], [7.997, 10.326, 7.766], [5.934, 3.531, 7.04], [3.774, 6.914, 6.469], [8.081, 2.63, 9.914], [2.712, 2.247, 11.234], [1.828, 8.725, 11.868], [7.532, 3.424, 6.982], [4.029, 5.923, 12.57], [3.947, 5.738, 9.22], [5.308, 9.598, 6.109], [4.627, 8.132, 5.758], [0.841, 7.464, 6.861], [4.285, 0.281, 5.692], [8.877, 1.305, 13.452], [6.1, 0.094, 11.844], [10.232, 10.237, 11.886], [9.639, 1.263, 12.009], [4.343, 5.45, 6.005], [10.428, 6.502, 9.568], [5.495, 6.21, 11.876], [2.61, 3.669, 11.996], [1.539, 5.929, 12.858], [4.259, 2.001, 10.846], [2.734, 5.735, 10.32], [10.477, 2.726, 11.981], [1.712, 0.873, 5.627], [0.091, 6.285, 13.523], [6.474, 5.363, 12.812], [3.747, 3.102, 22.495], [6.53, 8.309, 19.255], [2.43, 1.764, 16.53], [8.948, 8.349, 24.449], [1.41, 8.499, 18.788], [10.244, 3.098, 24.078], [2.333, 8.35, 22.977], [4.996, 3.098, 24.079], [6.468, 10.098, 22.687], [9.128, 2.046, 15.505], [4.676, 4.107, 18.322], [8.997, 6.597, 22.492], [9.234, 10.044, 20.387], [8.947, 1.351, 24.449], [10.244, 6.597, 24.077], [10.246, 10.097, 24.078], [7.582, 1.348, 22.974], [1.281, 4.69, 19.181], [7.163, 2.207, 15.332], [4.124, 3.266, 20.402], [10.362, 1.29, 20.793], [8.996, 10.097, 22.492], [3.699, 8.351, 24.453], [6.528, 4.986, 18.676], [0.09, 10.306, 18.709], [3.698, 4.855, 24.454], [2.332, 4.851, 22.978], [3.939, 6.652, 20.408], [9.547, 3.826, 15.901], [0.889, 4.848, 24.5], [3.698, 1.351, 24.452], [8.948, 4.85, 24.45], [1.219, 6.6, 22.689], [10.371, 8.224, 20.224], [8.998, 3.098, 22.491], [6.141, 8.347, 24.498], [2.424, 6.564, 18.959], [6.47, 3.098, 22.689], [2.252, 4.598, 17.204], [4.996, 10.097, 24.079], [1.25, 1.378, 19.388], [7.848, 8.373, 20.859], [6.14, 1.348, 24.5], [7.886, 4.886, 20.799], [1.219, 3.098, 22.69], [1.219, 10.1, 22.689], [7.583, 4.848, 22.974], [4.244, 4.03, 15.604], [2.331, 1.349, 22.978], [9.249, 6.456, 20.329], [2.605, 8.437, 20.7], [7.582, 8.349, 22.974], [4.018, 10.175, 20.372], [2.636, 4.821, 20.813], [5.291, 9.847, 18.608], [3.747, 10.099, 22.494], [4.995, 6.597, 24.078], [6.468, 6.598, 22.687], [3.748, 6.601, 22.494], [5.218, 4.992, 20.534], [4.857, 1.804, 17.299], [0.89, 8.348, 24.502], [7.879, 1.24, 20.669], [5.086, 1.5, 20.225], [9.072, 3.104, 20.362], [5.128, 6.842, 18.569], [10.317, 5.925, 18.538], [0.89, 1.347, 24.502], [10.413, 4.782, 20.744], [6.14, 4.847, 24.5], [5.147, 8.358, 20.72], [2.607, 1.287, 20.921], [3.505, 6.383, 17.028], [10.4, 0.278, 15.823], [0.035, 6.341, 15.096], [6.247, 4.06, 14.549], [3.754, 10.326, 16.779], [4.96, 10.083, 15.129], [6.722, 1.248, 18.594], [2.664, 2.891, 18.963], [10.179, 8.312, 17.302], [8.013, 9.7, 18.664], [6.593, 0.397, 14.195], [7.584, 3.284, 18.881], [7.784, 6.677, 18.804], [5.89, 2.312, 12.99], [2.64, 8.335, 17.068], [7.985, 9.493, 15.789], [9.213, 5.815, 16.657], [8.646, 1.193, 17.323], [6.917, 5.151, 16.652], [3.534, 3.104, 17.01], [2.592, 10.27, 18.871], [0.079, 3.01, 18.899], [9.301, 9.876, 16.922]]}, "structure_after_r2SCAN": {"cell_angstrom": [10.5, 10.5, 30.0], "elements": "O Si O Si O O O O O O Si O Si O O O O Si O Si O O O Si O O Si O O O O Si Si Si O O Si O Si O O O O O O O Si Si Si O Si O Si Si O Si O O O O Si O Si Si O O O O O O Si O O Hf O O Hf Hf Hf Hf O Hf O O Hf O Hf Hf Hf Hf O Hf O O O Hf O O Hf Hf O O O O O O O O O O O Hf Hf O O O O O Hf O Hf Hf O Hf Hf O O O Hf O O O O O O O Hf O O O O O O O Y O O Y Y O Y O O O Y O O O O O Y O O W O O W", "tags": "01110011101001001010010001100110000011100011000111010000011110111111101121121222211212222111122112211222212212121121222121121112222112111112121111111111111111111111111", "positions_angstrom": [[3.092, 1.121, 7.864], [0.212, 8.624, 11.817], [5.319, 5.902, 10.151], [5.662, 9.108, 10.97], [2.183, 6.984, 6.073], [3.866, 6.94, 8.114], [1.736, 2.224, 9.863], [10.267, 7.757, 10.508], [2.536, 0.764, 11.94], [9.058, 6.115, 8.782], [2.648, 9.855, 11.077], [5.565, 9.463, 7.706], [1.804, 0.98, 8.83], [0.279, 5.055, 10.38], [3.583, 2.873, 6.05], [0.832, 9.074, 6.712], [6.547, 2.262, 10.1], [8.568, 6.41, 7.272], [1.895, 10.111, 9.67], [7.041, 9.083, 8.268], [3.903, 4.361, 8.347], [10.263, 7.726, 13.082], [1.005, 6.893, 8.385], [4.42, 4.039, 6.833], [9.868, 6.897, 6.383], [5.831, 7.825, 11.929], [5.614, 1.742, 11.285], [9.535, 0.22, 5.704], [8.294, 2.97, 8.333], [8.897, 1.288, 10.409], [4.099, 9.285, 10.638], [8.001, 0.454, 6.236], [0.483, 0.132, 6.438], [3.167, 1.306, 6.259], [6.786, 10.088, 5.498], [8.024, 4.979, 6.649], [2.829, 5.237, 11.915], [8.51, 3.84, 10.803], [9.947, 4.132, 11.47], [7.524, 7.674, 7.514], [7.779, 2.079, 6.058], [0.487, 0.898, 7.885], [6.809, 8.935, 9.842], [9.837, 5.092, 12.748], [7.997, 10.326, 7.766], [5.934, 3.531, 7.04], [3.774, 6.914, 6.469], [8.089, 2.59, 9.873], [2.703, 2.218, 11.172], [1.841, 8.719, 11.871], [7.532, 3.424, 6.982], [4.256, 5.683, 12.544], [3.947, 5.738, 9.22], [5.308, 9.598, 6.109], [4.627, 8.132, 5.758], [0.841, 7.464, 6.861], [4.285, 0.281, 5.692], [8.594, 1.299, 13.182], [5.991, 0.102, 11.613], [10.19, 10.168, 11.881], [9.575, 1.186, 11.892], [4.343, 5.45, 6.005], [10.445, 6.444, 9.554], [5.639, 6.178, 11.768], [2.606, 3.613, 11.979], [1.778, 5.977, 12.878], [4.195, 2.014, 10.594], [2.791, 5.743, 10.361], [10.478, 2.608, 11.937], [1.712, 0.873, 5.627], [0.275, 6.209, 13.476], [6.757, 5.411, 12.593], [3.356, 2.951, 21.704], [6.108, 8.159, 18.472], [2.073, 1.717, 15.626], [8.556, 8.198, 23.658], [1.049, 8.337, 18.097], [9.853, 2.946, 23.286], [1.942, 8.199, 22.186], [4.605, 2.947, 23.288], [6.077, 9.947, 21.896], [8.795, 2.044, 15.129], [4.464, 3.724, 17.661], [8.605, 6.446, 21.701], [8.811, 9.904, 19.627], [8.556, 1.2, 23.658], [9.853, 6.446, 23.286], [9.854, 9.946, 23.287], [7.19, 1.197, 22.183], [0.901, 4.542, 18.408], [6.833, 1.958, 15.179], [3.737, 3.066, 19.624], [9.975, 1.168, 19.997], [8.605, 9.946, 21.701], [3.307, 8.2, 23.662], [6.16, 4.84, 18.074], [-0.252, 10.084, 18.015], [3.307, 4.704, 23.662], [1.941, 4.7, 22.187], [3.542, 6.487, 19.604], [8.643, 3.971, 14.98], [0.497, 4.697, 23.709], [3.307, 1.2, 23.661], [8.556, 4.699, 23.659], [0.828, 6.449, 21.898], [9.974, 8.06, 19.494], [8.607, 2.947, 21.7], [5.75, 8.196, 23.706], [2.01, 6.418, 18.168], [6.078, 2.946, 21.898], [1.971, 4.422, 16.514], [4.604, 9.946, 23.288], [0.88, 1.221, 18.616], [7.436, 8.25, 20.084], [5.749, 1.197, 23.709], [7.469, 4.75, 20.0], [0.827, 2.947, 21.899], [0.828, 9.949, 21.898], [7.191, 4.697, 22.183], [4.027, 3.932, 14.978], [1.94, 1.198, 22.187], [8.874, 6.315, 19.581], [2.209, 8.288, 19.907], [7.19, 8.198, 22.183], [3.664, 10.034, 19.574], [2.245, 4.657, 20.008], [4.906, 9.689, 17.839], [3.356, 9.948, 21.703], [4.604, 6.446, 23.287], [6.077, 6.447, 21.896], [3.356, 6.45, 21.702], [4.807, 4.852, 19.799], [4.421, 1.52, 16.513], [0.498, 8.197, 23.71], [7.489, 1.093, 19.896], [4.73, 1.319, 19.457], [8.712, 2.928, 19.562], [4.705, 6.659, 17.808], [9.918, 5.764, 17.824], [0.498, 1.196, 23.71], [10.019, 4.598, 19.979], [5.749, 4.696, 23.708], [4.743, 8.198, 19.948], [2.236, 1.155, 20.134], [2.964, 6.294, 16.131], [10.102, 0.18, 15.238], [0.258, 6.079, 15.045], [6.269, 4.037, 14.266], [3.211, 10.187, 15.948], [4.611, 9.798, 14.492], [6.321, 1.154, 17.753], [2.305, 2.695, 18.173], [9.747, 8.129, 16.584], [7.619, 9.542, 17.908], [6.27, 0.273, 13.887], [7.264, 3.15, 18.096], [7.432, 6.569, 18.07], [5.743, 2.311, 12.763], [2.158, 8.237, 16.314], [7.639, 9.442, 15.166], [8.784, 5.954, 16.044], [8.498, 1.076, 16.898], [6.52, 5.184, 16.076], [3.226, 2.946, 16.266], [2.226, 10.14, 18.092], [-0.271, 2.861, 18.066], [8.989, 9.763, 16.3]]}, "run_times": ["melt and quench of 2 cells with the learned potential PET-MAD, 64 runs (167 atoms): 2,083 to 6,681 s each on 4 vCPUs (AMD EPYC, Intel Xeon).", "r²SCAN relaxation, 128 runs (167 atoms): 107 to 625 s each on 16 vCPUs (AMD EPYC, Intel Xeon).", "HSE06 single point, 4 runs (167 atoms): 434 to 575 s each on 16 vCPUs (AMD EPYC)."]}